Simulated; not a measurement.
{"formula": "SbI3", "space_group": "R-3", "property": "the gap and the moments in HISS, a hybrid with two range separations", "method": {"name": "a middle-range hybrid, starting from the crystal as relaxed in r²SCAN+rVV10", "program": "dft", "run_in": "HISS", "in_general": "HISS has exact exchange only at middle range (Lucero et al., 2012). Spin–orbit coupling and zero-point motion are left out. Allowing for those, in our tests it usually beat HSE06 in main-group semiconductors above 1.5 eV (tetrahedral ones mostly within 0.3), copper and silver halides, and wide-gap ionic crystals, though there it stays too narrow. Narrower gaps were too wide, and transition-metal oxides' by up to 3 eV. The DFT code gives the levels and the moments, and our own scripts find the band edges among them.", "caveats": ["Spin–orbit coupling, which is left out, may narrow this gap. In our tests on 207 iodides, pooled over methods from PBE and r²SCAN to hybrids and G₀W₀, it took 0.2 eV off the gap in the median, and up to 0.5.", "The authors of HISS fitted its three parameters partly to the band gaps of a small set of solids, and this crystal may have been among them."]}, "notes": ["The DFT code calculated the crystal as relaxed in r²SCAN+rVV10, with no atom moved, in HISS, which has exact exchange only at middle range, on PBE: at most 36%, where two electrons are 0.8 Å apart, and none where they meet or are far apart."], "structure": {"cell": {"a": 7.423, "c": 20.701}, "sites": [["Sb", "6c", 0, 0, 0.1683], ["I", "18f", 0.0057, 0.3366, 0.919]], "relaxed_in": "r²SCAN+rVV10", "starting_structure": "a measured one from the Crystallography Open Database"}, "values": {"band_gap_by_HISS_in_eV": 2.8, "excess_of_the_least_direct_gap_over_the_band_gap_by_HISS_in_eV": 0}, "notes_on_the_results": {"notes": ["Band gap (HISS): 2.80 eV, direct, at a point near k = (0, 0, 1.2). Spin–orbit coupling, which is left out, may narrow this gap. In our tests on 207 iodides, pooled over methods from PBE and r²SCAN to hybrids and G₀W₀, it took 0.2 eV off the gap in the median, and up to 0.5. r²SCAN+rVV10's own gap is 2.25 eV, from a point near k = (0, 0.05, 1.12) to a point near k = (0.16, 0.15, 0.24), and its least direct gap is 2.27 eV. Here k is in the reciprocal axes of the conventional cell."]}, "run_times": {"this_calculation": ["HISS single point with band energies (8 atoms, 3×3×3 k-mesh, bands at 8 k-points): 2.8 min on 16 vCPUs (Intel Xeon)."]}}